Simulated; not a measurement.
{"formula": "Sr3Pd4Sb4", "space_group": "Immm", "property": "plasma frequency and Fermi velocity", "method": {"name": "r²SCAN+rVV10", "program": "The DFT code and BoltzTraP2 26.3.1", "known_error": "In our tests on 28 metals, its plasma frequencies missed the measured ones by 13% in the median and were mostly too high, most of all in the magnets Fe and FeSn, at 1.7 and 2.6 times the measured."}, "notes": ["BoltzTraP2 interpolated the bands from 963 irreducible k-points. The sums over the Fermi surface are at 300 K, without spin–orbit coupling. The plasma frequency is Drude's, unscreened. All electrons are taken to have one mean free path λ, which isn't calculated. Correlations that make electrons heavier are left out."], "structure": {"cell": {"a": 4.555, "b": 4.63, "c": 26.251}, "sites": [["Sr", "2a", 0, 0, 0], ["Sr", "4j", 0.5, 0, 0.3487], ["Pd", "4i", 0, 0, 0.2501], ["Pd", "4j", 0.5, 0, 0.0985], ["Sb", "4i", 0, 0, 0.4453], ["Sb", "4j", 0.5, 0, 0.1976]], "relaxed_in": "r²SCAN+rVV10", "starting_structure": "a calculated one from the Alexandria database"}, "values": {"plasma_frequency_eV": 3.35, "rms_fermi_velocity_1e5_m_per_s": 5.11, "resistivity_times_mean_free_path_1e-16_ohm_m2": 23.6, "lowest_plasma_frequency_eV": 2.3, "highest_plasma_frequency_eV": 4.02, "resistivity_times_mean_free_path_along_best_axis_1e-16_ohm_m2": 18.0, "resistivity_times_mean_free_path_along_worst_axis_1e-16_ohm_m2": 45.7}, "ground_state": {"method": "r²SCAN+rVV10", "program": "dft", "energy_above_hull_meV_per_atom": 0, "magnetic_order": "none"}, "notes_on_the_results": {"notes": ["The plasma frequency is 4.02 eV along b, 3.50 along a and 2.30 along c, with a root mean square of 3.35. On their own k-mesh, these sums have 0.41 states per eV and atom at the Fermi level.", "The resistivity times λ is 18.0 × 10⁻¹⁶ Ω m² along b, 20.0 along a and 45.7 along c, with a harmonic mean of 23.6."]}, "run_times": {"this_property": ["r²SCAN+rVV10 single point with band energies, 7 runs (11 atoms, 200 k-points): from 15 s (bands at 66 k-points) to 40 s (bands at 963 k-points) on 16 vCPUs (AMD EPYC), summing to 2.8 min.", "BoltzTraP2, band interpolation and Boltzmann transport, 4 runs (11 atoms, 6 bands): from 6 s (66 irreducible k-points) to 12 s (963 irreducible k-points) on 4 vCPUs (AMD EPYC), summing to 32 s.", "Together these used 47 vCPU-minutes."]}}